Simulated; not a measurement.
{"formula": "Zr3Au4Sn4", "space_group": "I-42m", "property": "elastic stiffness", "method": {"name": "r²SCAN, from the stresses under strains of about 1% with the atoms relaxed, at 0 K", "program": "dft", "known_error": "In our tests of r²SCAN on semiconductors and insulators without moments, the bulk modulus was typically 6% from the measured one (167 crystals), and the shear modulus 4%, mostly too high (57)."}, "notes": ["The constants are the independent ones, in Voigt's notation, with x along a and y in the plane of a and b.", "The first three moduli are a polycrystal's, as Hill's means of Reuss's and Voigt's bounds, and they give the sound speeds and the Debye temperature. The hydrostatic bulk modulus is a single crystal's, in the limit of zero pressure. The minimum conductivity is Cahill's estimate of what vibrations alone would carry in the same solid fully disordered, at high temperature, and isn't the crystal's.", "An elastically stable crystal can still have unstable vibrations.", "The values leave out spin–orbit coupling.", "The remaining notes are on the crystal's structure and ground state.", "In an intermetallic compound, boride, carbide or silicide of a transition metal, the gap in r²SCAN can be too wide as well as too narrow."], "structure": {"cell": {"a": 6.448, "c": 12.866}, "sites": [["Zr", "2a", 0, 0, 0], ["Zr", "4d", 0, 0.5, 0.25], ["Au", "8i", 0.2394, 0.2394, 0.1274], ["Sn", "4c", 0, 0.5, 0], ["Sn", "4e", 0, 0, 0.2651]], "relaxed_in": "r²SCAN", "starting_structure": "a calculated one from the Open Quantum Materials Database"}, "values": {"bulk_modulus_GPa": 102, "shear_modulus_GPa": 41.9, "young_modulus_GPa": 111, "poisson_ratio": 0.32, "elastically_stable": true, "elastic_constants_GPa": {"C11": 144, "C12": 85.0, "C13": 80.8, "C33": 140, "C44": 50.8, "C66": 55.2}, "density_g_per_cm3": 9.54, "hydrostatic_bulk_modulus_GPa": 102, "bulk_modulus_bounds_GPa": [102, 102], "shear_modulus_bounds_GPa": [40.4, 43.4], "universal_anisotropy_index": 0.38, "bulk_over_shear_modulus": 2.44, "young_moduli_along_x_y_z_GPa": [82.3, 82.3, 82.6], "linear_compressibilities_along_x_y_z_per_TPa": [3.11, 3.11, 3.57], "longitudinal_sound_speed_km_per_s": 4.07, "transverse_sound_speed_km_per_s": 2.1, "mean_sound_speed_km_per_s": 2.35, "debye_temperature_K": 241, "minimum_lattice_thermal_conductivity_W_per_m_K": 0.55}, "ground_state": {"method": "r²SCAN", "program": "dft", "energy_above_hull_meV_per_atom": 0, "magnetic_order": "none"}, "run_times": {"this_property": ["r²SCAN relaxation in a fixed cell for the elastic constants, 5 runs (11 atoms, 200 k-points): from 6 s (1 step) to 36 s (4 steps) on 16 vCPUs, summing to 2.0 min."]}}